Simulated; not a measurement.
{"formula": "ThSF2", "space_group": "Pmmn", "property": "refractive index and optical absorption", "method": {"name": "r²SCAN by independent particles, moved to HSE06's gap, without excitons, local fields, phonons or spin–orbit coupling", "program": "dft", "known_error": "In our tests on 54 crystals with direct gaps over 1.2 eV, it missed the refractive index measured below the gap by 3% on average, while Abbe numbers were about a quarter too high, and absorption near the edge was often only half the measured."}, "notes": ["The remaining notes are on the crystal's structure and ground state.", "The gap of a halide in r²SCAN is typically 25 to 35% too narrow, by our tests."], "values": {"refractive_index_at_long_wavelengths": 2.17, "electronic_permittivity": 4.72, "refractive_index_at_589_nm": 2.25, "refractive_index_at_589_nm_by_polarisation": {"along a": 2.19, "along b": 2.37, "along c": 2.17}, "birefringence_at_long_wavelengths": 0.171, "birefringence_at_589_nm": 0.207, "abbe_number": 22, "onset_of_direct_absorption_at_1_per_μm_eV": 4.06, "onset_above_band_gap_eV": 0.05, "onset_of_direct_absorption_at_10_per_μm_eV": 4.39, "direct_absorption_at_589_nm_per_μm": 0, "efficiency_of_an_ideal_solar_cell_0.5_μm_thick_by_direct_absorption_percent": 0.0}, "structure": {"origin_choice": 2, "cell": {"a": 4.118, "b": 5.264, "c": 5.999}, "sites": [["Th", "2a", 0.25, 0.25, 0.228], ["S", "2b", 0.25, 0.75, 0.4303], ["F", "4e", 0.25, 0.5157, 0.8924]], "relaxed_in": "r²SCAN", "starting_structure": "a calculated one from the Alexandria database"}, "ground_state": {"method": "r²SCAN", "program": "dft", "energy_above_hull_meV_per_atom": 0, "magnetic_order": "none"}, "notes_on_the_results": {"notes": ["Every transition is moved up by 0.96 eV, which makes the least direct gap 4.01 eV, as in HSE06. That is also its band gap.", "The transition across r²SCAN's least direct gap, at Γ, is weak: its Kane energy 2|p|²/m is 0.74 eV, as a mean over polarisations (2.2 along a, 0.00 along b and 0.00 along c). The first transition at that point whose mean Kane energy is 1 eV or more lies 0.37 eV higher.", "Some polarisation reaches 1 per μm at 4.01 eV, and at 4.34 eV all of them do, a spread of 0.32 eV. By axis, it is first reached at 4.01 eV along a, 4.22 eV along b and 4.34 eV along c.", "Up to 11 eV, the mean ε₂, smoothed by 0.1 eV, has peaks of 5.9 at 5.2 eV and 8.4 at 9.1 eV.", "The onsets share the error of HSE06's gap. In our tests on crystals other than halides to which it gave 4 to 6 eV, HSE06 missed 14 measured band gaps by 0.4 eV on average, nearly always too narrow, and 28 edges of absorption by as much, either way."]}, "run_times": {"this_property": ["HSE06 single point with band energies (8 atoms, 54 k-points, bands at 7 k-points): 12 s on 16 vCPUs (Intel Xeon).", "r²SCAN single point with independent-particle optics (8 atoms, 120 k-points, 60-point k-mesh for the optics, 84 bands, k·p interpolation between the k-points): 38 s on 4 vCPUs (Intel Xeon).", "r²SCAN single point with independent-particle optics (8 atoms, 120 k-points, 1 k-point for the optics, 38 empty bands): 9 s on 4 vCPUs (Intel Xeon).", "Together these used 6.3 vCPU-minutes."]}}